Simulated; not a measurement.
{"material": "Ga0.75Sc0.25N with compensating vacancies on 4.17% of the cation sites and compensating vacancies on 4.17% of the N sites, stress-free", "series": ["Wurtzites with 2 anion vacancies and 2 cation vacancies, in a cell of 48 formula units, stress-free: the host changes", "Ga0.75Sc0.25N with n anion vacancies and n cation vacancies, in a cell of 48 formula units, stress-free: the number n changes"], "method": "Plane-wave PAW DFT in our DFT code, with static nuclei, in a neutral periodic cell of 48 formula units, Ga34Sc12N46. Structures were searched with the learned potential PET-MAD, which also proposed the steps, and relaxed on r²SCAN+rVV10's forces at the k-point (¼, ¼, ¼). Values in r²SCAN, PBEsol and LDA are each relaxed again in that functional, on its own lattice, and HSE06's are single points on the r²SCAN+rVV10 structures. Energies, gaps and charges are taken on four k-points that include Γ, after a search for lower electronic states, which also tries spin in the main method, and in the others if the gap is narrow. A gap is between the last filled and the first empty level there, a defect's included. The smooth cutoff is centred at 570 eV, or 510 eV in HSE06. The cell's size and c/a are free, and it keeps its hexagonal or cubic shape. The cations are in one fixed quasi-random arrangement. Coordinations are Hoppe's effective ones, with their weighted bond lengths. PET-MAD tried each compensating vacancy or guest anion on each site in turn, separately in each stress-free phase. The layered structure is the wurtzite's own cell, relaxed with each column's mean buckling held at zero, so it needn't be a minimum. Rock salt and zinc blende have a quasi-random arrangement of their own. Two cells' levels are lined up by the mean electrostatic potential at their N atoms. There is no vibrational, surface or interface energy.", "known_errors": ["The checks against measurements give mean differences, for r²SCAN+rVV10 unless another method is named. Our marks were set beforehand. A value's is in brackets, and changes between compositions or stresses have to be within 50% of their size, with 80% going the right way.", "The lattice constant a, against AlScN and GaScN films: 0.8% off on 13 values (mark 1%); the changes are 31% off; 9 of 9 go the right way. This met our marks.", "The ratio c/a, against AlScN, AlBN, GaScN and ZnMgO films: 0.9% off on 20 values (mark 1.5%); the changes are 33% off; 12 of 12 go the right way. This met our marks.", "The HSE06 gap, against AlScN, AlBN, AlYN and ZnMgO films: 12% off on 13 values (mark 10%); the changes are 39% off; 7 of 8 go the right way. This missed our marks.", "The dopant's share past which rock salt is lower than wurtzite, against where it first appears in films: 33% off on 4 values (mark 25%). This missed our marks. It's 49% against 35 to 40% in AlScN, 37% against 58% in ZnMgO, and 19% against 30% in AlCrN.", "Other dopants weren't checked, nor the effects of vacancies or strain.", "VASP's r²SCAN+rVV10 differs by 1% on 7 energies (of 339 meV per formula unit on average).", "In undoped crystals, on 33 energies (of 350 meV per formula unit on average), the differences from the RPA are 3% for r²SCAN+rVV10, 5% for r²SCAN, 9% for PBEsol, 6% for LDA and 4% for HSE06.", "A doped cell's stress-free phases are searched twice, the second time harder. So a lower form may remain.", "Another quasi-random arrangement of the dopants changed 36 energies between phases by 5% on average, and 27 meV per formula unit at most."], "energy_over_the_wurtzite_phase_meV_per_formula_unit": {"layered hexagonal (held flat)": {"r²SCAN+rVV10": 276.0, "r²SCAN": 285.7, "PBEsol": 256.3, "LDA": 259.4, "HSE06": 287.2, "methods_agree_on_the_sign": "yes"}, "rock salt": {"r²SCAN+rVV10": 353.1, "r²SCAN": 395.7, "PBEsol": 329.5, "LDA": 324.8, "HSE06": 403.5, "methods_agree_on_the_sign": "yes"}, "zinc blende": {"r²SCAN+rVV10": 85.5, "r²SCAN": 81.1, "PBEsol": 76.8, "LDA": 81.3, "HSE06": 84.6, "methods_agree_on_the_sign": "yes"}}, "lowest_of_these": {"r²SCAN+rVV10": "wurtzite", "r²SCAN": "wurtzite", "PBEsol": "wurtzite", "LDA": "wurtzite", "HSE06": "wurtzite"}, "changes": {"from": "GaN with Sc on 25% of the cation sites, stress-free", "the layered hexagonal (held flat) phase's energy over the wurtzite phase's, in meV per formula unit": {"r²SCAN+rVV10": 7.8, "r²SCAN": 6.9, "PBEsol": 8.0, "LDA": 7.3, "HSE06": 11.1, "methods_agree_on_the_sign": "yes"}, "the rock salt phase's energy over the wurtzite phase's, in meV per formula unit": {"r²SCAN+rVV10": -119.3, "r²SCAN": -133.1, "PBEsol": -117.3, "LDA": -118.8, "HSE06": -133.3, "methods_agree_on_the_sign": "yes"}, "the zinc blende phase's energy over the wurtzite phase's, in meV per formula unit": {"r²SCAN+rVV10": 33.6, "r²SCAN": 29.5, "PBEsol": 30.0, "LDA": 34.2, "HSE06": 28.0, "methods_agree_on_the_sign": "yes"}, "the wurtzite phase's gap, in eV": {"r²SCAN+rVV10": -1.08, "r²SCAN": -1.06, "PBEsol": -0.95, "LDA": -1.1, "HSE06": -1.1, "methods_agree_on_the_sign": "yes"}, "the wurtzite phase's last filled and first empty levels, in eV": {"HSE06": [0.47, -0.63]}}, "phases": {"wurtzite": {"search": "PET-MAD relaxed 275 starts, of which 252 kept this phase, and r²SCAN+rVV10 refined 10.", "r²SCAN+rVV10": {"a_A": 3.241, "c_A": 5.216, "c_over_a": 1.61, "mean_u": 0.3775, "least_and_most_buckling_of_a_column_A": [0.27, 0.78], "volume_per_cation_site_A3": 23.72, "by_element": {"Ga": {"coordination": 3.9, "bond_A": 1.946, "bader_charge_e": 1.63}, "Sc": {"coordination": 3.9, "bond_A": 2.094, "bader_charge_e": 1.9}, "N": {"coordination": 3.8, "bond_A": 1.973, "bader_charge_e": -1.7}}}, "r²SCAN": {"a_A": 3.249, "c_A": 5.232}, "PBEsol": {"a_A": 3.244, "c_A": 5.22}, "LDA": {"a_A": 3.213, "c_A": 5.17}, "gap_eV": {"r²SCAN+rVV10": 1.75, "r²SCAN": 1.77, "PBEsol": 1.43, "LDA": 1.49, "HSE06": 2.56}, "lowest_sites_found": [{"what": "cation vacancy", "bonded_sites": ["N", "N", "N", "N"], "nearest_vacancy_A": 5.0}, {"what": "cation vacancy", "bonded_sites": ["N", "N", "vacancy", "vacancy"], "nearest_vacancy_A": 2.0}, {"what": "anion vacancy", "bonded_sites": ["Ga", "Sc", "Sc", "vacancy"], "nearest_vacancy_A": 2.0}, {"what": "anion vacancy", "bonded_sites": ["Ga", "Sc", "Sc", "vacancy"], "nearest_vacancy_A": 2.0}]}, "layered hexagonal (held flat)": {"r²SCAN+rVV10": {"a_A": 3.405, "c_A": 4.548, "c_over_a": 1.336, "mean_u": 0.5, "least_and_most_buckling_of_a_column_A": [0.0, 0.0], "volume_per_cation_site_A3": 22.84, "by_element": {"Ga": {"coordination": 3.9, "bond_A": 1.974, "bader_charge_e": 1.66}, "Sc": {"coordination": 4.2, "bond_A": 2.128, "bader_charge_e": 1.9}, "N": {"coordination": 3.9, "bond_A": 2.007, "bader_charge_e": -1.72}}}, "r²SCAN": {"a_A": 3.409, "c_A": 4.578}, "PBEsol": {"a_A": 3.409, "c_A": 4.545}, "LDA": {"a_A": 3.38, "c_A": 4.494}, "gap_eV": {"r²SCAN+rVV10": 0.91, "r²SCAN": 0.94, "PBEsol": 0.66, "LDA": 0.69, "HSE06": 1.61}, "last_filled_and_first_empty_levels'_shifts_from_the_wurtzite_phase_eV": {"HSE06": [0.34, -0.61]}}, "rock salt": {"search": "PET-MAD relaxed 307 starts, of which 275 kept this phase, and r²SCAN+rVV10 refined 12.", "r²SCAN+rVV10": {"a_A": 4.323, "volume_per_cation_site_A3": 20.19, "by_element": {"Ga": {"coordination": 5.1, "bond_A": 2.072, "bader_charge_e": 1.68}, "Sc": {"coordination": 5.8, "bond_A": 2.199, "bader_charge_e": 1.93}, "N": {"coordination": 5.2, "bond_A": 2.102, "bader_charge_e": -1.74}}}, "r²SCAN": {"a_A": 4.34}, "PBEsol": {"a_A": 4.324}, "LDA": {"a_A": 4.284}, "gap_eV": {"r²SCAN+rVV10": 1.88, "r²SCAN": 1.92, "PBEsol": 1.5, "LDA": 1.62, "HSE06": 2.6}, "last_filled_and_first_empty_levels'_shifts_from_the_wurtzite_phase_eV": {"HSE06": [0.17, 0.21]}, "lowest_sites_found": [{"what": "cation vacancy", "bonded_sites": ["N", "N", "N", "N", "N", "N"], "nearest_vacancy_A": 4.8}, {"what": "cation vacancy", "bonded_sites": ["N", "N", "N", "N", "N", "vacancy"], "nearest_vacancy_A": 2.2}, {"what": "anion vacancy", "bonded_sites": ["Ga", "Ga", "Ga", "Ga", "Sc", "vacancy"], "nearest_vacancy_A": 2.2}, {"what": "anion vacancy", "bonded_sites": ["Ga", "Ga", "Ga", "Ga", "Ga", "Sc"], "nearest_vacancy_A": 3.1}]}, "zinc blende": {"search": "PET-MAD relaxed 251 starts, of which 251 kept this phase, and r²SCAN+rVV10 refined 8.", "r²SCAN+rVV10": {"a_A": 4.596, "volume_per_cation_site_A3": 24.27, "by_element": {"Sc": {"coordination": 3.9, "bond_A": 2.068, "bader_charge_e": 1.88}, "Ga": {"coordination": 3.8, "bond_A": 1.946, "bader_charge_e": 1.61}, "N": {"coordination": 3.8, "bond_A": 1.97, "bader_charge_e": -1.68}}}, "r²SCAN": {"a_A": 4.608}, "PBEsol": {"a_A": 4.599}, "LDA": {"a_A": 4.556}, "gap_eV": {"r²SCAN+rVV10": 1.1, "r²SCAN": 1.15, "PBEsol": 0.86, "LDA": 0.89, "HSE06": 1.87}, "last_filled_and_first_empty_levels'_shifts_from_the_wurtzite_phase_eV": {"HSE06": [0.32, -0.37]}, "lowest_sites_found": [{"what": "cation vacancy", "bonded_sites": ["N", "N", "N", "vacancy"], "nearest_vacancy_A": 2.0}, {"what": "cation vacancy", "bonded_sites": ["N", "N", "vacancy", "vacancy"], "nearest_vacancy_A": 2.0}, {"what": "anion vacancy", "bonded_sites": ["Ga", "Ga", "Ga", "vacancy"], "nearest_vacancy_A": 2.0}, {"what": "anion vacancy", "bonded_sites": ["Ga", "Sc", "vacancy", "vacancy"], "nearest_vacancy_A": 2.0}]}}, "r²SCAN+rVV10_structure_of_the_wurtzite_phase": {"cell_A": [[9.722, 0.0, 0.0], [0.0, 11.226, 0.0], [0.0, 0.0, 10.433]], "fractional_positions": {"Ga": "0.1599 0.2279 0.0037; 0.9995 0.1596 0.2505; 0.1583 0.4116 0.2517; 0.9973 0.9998 0.5056; 0.1579 0.2525 0.5027; 0.9967 0.1669 0.7559; 0.1602 0.4176 0.7525; 0.0031 0.5041 0.9982; 0.9948 0.6661 0.2486; 0.1539 0.9201 0.2560; 0.9927 0.4988 0.5014; 0.1557 0.7487 0.4944; 0.9919 0.6648 0.7477; 0.1707 0.9113 0.7436; 0.3309 0.1725 0.2557; 0.4998 0.4106 0.2576; 0.5043 0.2493 0.5040; 0.3287 0.4525 0.0172; 0.5136 0.9206 0.2578; 0.5008 0.7439 0.4936; 0.5078 0.9153 0.6916; 0.8389 0.2675 0.9923; 0.6687 0.1625 0.2552; 0.6804 0.0018 0.4987; 0.8344 0.2503 0.5036; 0.6761 0.1626 0.7529; 0.8334 0.4185 0.7484; 0.6576 0.5025 0.9971; 0.8095 0.7391 0.9900; 0.8354 0.9099 0.2587; 0.6702 0.5017 0.4992; 0.8286 0.7460 0.4996; 0.6665 0.6672 0.7513; 0.8424 0.9106 0.7517", "Sc": "0.0653 0.8218 0.0110; 0.3644 0.9623 0.0203; 0.5113 0.2320 0.0011; 0.3306 0.9996 0.4717; 0.3286 0.1576 0.7488; 0.4984 0.4196 0.7448; 0.3230 0.6767 0.2303; 0.3243 0.5063 0.5014; 0.3194 0.6913 0.7765; 0.8329 0.0393 0.0328; 0.8306 0.4137 0.2441; 0.6507 0.6752 0.2284", "N": "0.9924 0.9967 0.1844; 0.1629 0.2458 0.1908; 0.9969 0.1636 0.4396; 0.1519 0.4140 0.4371; 0.0055 0.0012 0.6930; 0.1566 0.2543 0.6894; 0.9905 0.1682 0.9404; 0.1619 0.4058 0.9414; 0.0066 0.5036 0.1841; 0.1457 0.7619 0.1863; 0.9921 0.6620 0.4360; 0.1489 0.9121 0.4392; 0.9974 0.4997 0.6891; 0.1516 0.7495 0.6780; 0.9935 0.6618 0.9334; 0.2427 0.8581 0.9113; 0.3315 0.0021 0.2196; 0.5019 0.2454 0.2009; 0.3304 0.1825 0.4445; 0.5048 0.4155 0.4471; 0.3351 0.9885 0.6744; 0.5082 0.2408 0.6928; 0.3306 0.1396 0.9508; 0.4961 0.4112 0.9431; 0.3299 0.4864 0.1933; 0.4840 0.7752 0.1749; 0.3282 0.6786 0.4329; 0.5184 0.9131 0.4484; 0.3195 0.5132 0.7037; 0.5006 0.7481 0.6856; 0.6765 0.0007 0.1936; 0.8344 0.2371 0.1816; 0.6697 0.1663 0.4431; 0.8310 0.4139 0.4431; 0.6780 0.9981 0.6895; 0.8349 0.2509 0.6899; 0.6906 0.1611 0.9364; 0.8313 0.4264 0.9386; 0.6526 0.4950 0.1834; 0.8374 0.7517 0.1799; 0.6647 0.6644 0.4343; 0.8373 0.9126 0.4435; 0.6748 0.5048 0.6854; 0.8297 0.7487 0.6850; 0.6534 0.6598 0.9337; 0.8669 0.8921 0.9309"}}, "run_times": ["one phase's search with PET-MAD, and its r²SCAN+rVV10 relaxations in our DFT code, 6 runs (92 atoms): 777 to 4,534 s each on 8 vCPUs (AMD EPYC, Intel Xeon).", "one route's r²SCAN+rVV10 relaxations and elastic bands in our DFT code, with starts and steps from PET-MAD (92 atoms): 679 s on 8 vCPUs (AMD EPYC).", "r²SCAN+rVV10 single points in our DFT code, with a search for lower electronic states and Bader charges (92 atoms): 1,275 s on 8 vCPUs (Intel Xeon).", "the phases, bands and saddle relaxed again in r²SCAN, in our DFT code, with steps from PET-MAD (92 atoms): 1,586 s on 8 vCPUs (Intel Xeon).", "r²SCAN single points in our DFT code, with a search for lower electronic states (92 atoms): 597 s on 8 vCPUs (Intel Xeon).", "the phases, bands and saddle relaxed again in PBEsol, in our DFT code, with steps from PET-MAD (92 atoms): 543 s on 8 vCPUs (Intel Xeon).", "PBEsol single points in our DFT code, with a search for lower electronic states (92 atoms): 416 s on 8 vCPUs (AMD EPYC 9755).", "the phases, bands and saddle relaxed again in LDA, in our DFT code, with steps from PET-MAD (92 atoms): 1,007 s on 8 vCPUs (Intel Xeon).", "LDA single points in our DFT code, with a search for lower electronic states (92 atoms): 338 s on 8 vCPUs (AMD EPYC).", "HSE06 single points in our DFT code, with a search for lower electronic states (92 atoms): 8,604 s on 16 vCPUs (Intel Xeon)."]}